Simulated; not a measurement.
{"formula": "Na3AgO2", "space_group": "Ibam", "property": "electronic permittivity and Born charges", "method": {"name": "HSE06 perturbation theory, with the ions held, on the structure from r²SCAN", "program": "dft", "known_error": "In our tests of HSE06 on 19 crystals without moments, the electronic permittivity was typically 2% from the measured one, and at worst 35% too low."}, "notes": ["The indices and the reflectance, at normal incidence, hold well below the gap and above the vibrations, and the polarisability is by Clausius and Mossotti's relation. A single permittivity is a mean over directions, and the single index and the reflectance follow from the mean electronic permittivity. The principal indices are listed lowest first, and the birefringence is their spread.", "Tensors have x along a and y in the plane of a and b, and a Born tensor is that of the atom at its site's listed position, with a row for each direction of the field. An element's sites are numbered in the structure's order.", "The structure's stability wasn't tested in HSE06.", "The remaining notes are on the crystal's structure and ground state.", "r²SCAN puts Cu's and Ag's filled d levels too high, so such a compound's gap is typically 0.8 to 1.5 eV too narrow, and can close."], "caution": "The crystal's structure or ground state is in some doubt; see the notes after the results.", "values": {"electronic_permittivity": 3.46, "refractive_index": 1.86, "principal_refractive_indices": [1.817, 1.823, 1.936], "birefringence": 0.119, "reflectance_below_the_gap": 0.09, "electronic_polarisability_Å3_per_formula_unit": 9.31, "electronic_permittivity_tensor": [[3.32, 0, 0], [0, 3.3, 0], [0, 0, 3.75]], "born_charges_e": [{"site": "Na1", "mean": 0.99, "tensor": [[1.28, 0, 0], [0, 0.71, 0], [0, 0, 0.99]]}, {"site": "Na2", "mean": 1.03, "tensor": [[0.91, 0, -0.13], [0, 1.23, 0], [0, 0, 0.97]]}, {"site": "Ag", "mean": 0.63, "tensor": [[0.74, -0.82, 0], [-0.82, 0.68, 0], [0, 0, 0.46]]}, {"site": "O", "mean": -1.84, "tensor": [[-1.92, 0.48, 0], [0.43, -1.92, 0], [0, 0, -1.69]]}]}, "structure": {"cell": {"a": 5.432, "b": 10.843, "c": 5.882}, "sites": [["Na", "4a", 0, 0, 0.25], ["Na", "8g", 0, 0.2604, 0.25], ["Ag", "4d", 0.5, 0, 0], ["O", "8j", 0.2258, 0.1353, 0]], "relaxed_in": "r²SCAN", "starting_structure": "a measured one from the Crystallography Open Database"}, "ground_state": {"method": "r²SCAN", "program": "dft", "energy_above_hull_meV_per_atom": 0, "magnetic_order": "none"}, "notes_on_the_results": {"notes": ["The remaining notes are on the crystal's structure and ground state.", "Learned potentials relaxed some other structures of this formula and put them higher, and DFT didn't calculate them, so one may still be lower."]}, "run_times": {"this_property": ["HSE06 single point (12 atoms, 32 k-points): 12 s on 16 vCPUs (AMD EPYC).", "HSE06 DFPT permittivity and Born charges with their ground state (12 atoms, 32 k-points, further k-points of its own for the field's response): 62 s on 16 vCPUs (AMD EPYC).", "Together these used 20 vCPU-minutes."]}}